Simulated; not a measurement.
{"formula": "SnGeMoO6", "space_group": "P4_2nm", "property": "band gap", "method": {"name": "HSE06, without phonons or spin–orbit coupling", "program": "dft", "known_error": "In our one test on a magnet of a 4d or 5d metal HSE06's gap was about 2 eV wider than the measured one, and in 44 magnetic insulators of 3d metals it missed by 0.7 eV on average."}, "notes": ["Whether the gap is direct is judged in the zone of the magnetic cell, which is twice as large as the crystal's primitive cell and folds its bands.", "Spin–orbit coupling, which is left out, may change this gap.", "The remaining notes are on the crystal's structure and ground state.", "r²SCAN can choose the wrong magnetic order, or give one to a crystal that really has none."], "caution": "Some of these results are doubtful; see the notes after them.", "structure": {"cell": {"a": 4.611, "c": 9.27}, "sites": [["Sn", "2a", 0, 0, 0], ["Ge", "2a", 0, 0, 0.3343], ["Mo", "2a", 0, 0, 0.6681], ["O", "4c", 0.1869, 0.1869, 0.4921], ["O", "4c", 0.1931, 0.1931, 0.177], ["O", "4c", 0.2079, 0.2079, 0.832]], "relaxed_in": "r²SCAN", "starting_structure": "a calculated one from the Alexandria database"}, "values": {"band_gap_eV": 1.88, "gap_type": "indirect", "least_direct_gap_eV": 1.99, "band_gap_with_spin_orbit_eV": null}, "ground_state": {"method": "r²SCAN", "program": "dft", "energy_above_hull_meV_per_atom": 84, "band_gap_eV": 0.52, "band_gap_with_spin_orbit_eV": 0.52, "magnetic_order": "antiferromagnetic"}, "notes_on_the_results": {"notes": ["HSE06 can hold up moments and open a false gap in a compound of a 4d or 5d metal that is really a metal, as many ruthenates and molybdates are.", "HSE06 with spin–orbit coupling isn't set up here for magnets. The change that the coupling makes in r²SCAN would leave a gap of 1.88 eV, but what it does to this partly filled shell there needn't hold in HSE06.", "The remaining notes are on the crystal's structure and ground state.", "In its magnetic order, a distortion strains the crystal by up to 0.6% and shifts atoms by up to 0.02 Å, which is averaged out in the structure that is given."]}, "run_times": {"this_property": ["HSE06 single point with band energies (36 atoms, 20 k-points, bands at 7 k-points, spin-polarised): 3.9 min on 16 vCPUs (AMD EPYC)."]}}